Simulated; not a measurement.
{"formula": "MoPd9Cu2", "space_group": "P4/mmm", "property": "plasma frequency and Fermi velocity", "method": {"name": "r²SCAN", "program": "The DFT code and BoltzTraP2 26.3.1", "known_error": "In our tests on 28 metals, its plasma frequencies missed the measured ones by 13% in the median and were mostly too high, most of all in the magnets Fe and FeSn, at 1.7 and 2.6 times the measured."}, "notes": ["BoltzTraP2 interpolated the bands from 1836 irreducible k-points. The sums over the Fermi surface are at 300 K, without spin–orbit coupling. The plasma frequency is Drude's, unscreened. All electrons are taken to have one mean free path λ, which isn't calculated. Correlations that make electrons heavier are left out."], "structure": {"cell": {"a": 3.873, "c": 11.527}, "sites": [["Mo", "1a", 0, 0, 0], ["Pd", "1c", 0.5, 0.5, 0], ["Pd", "2e", 0, 0.5, 0.5], ["Pd", "2h", 0.5, 0.5, 0.3327], ["Pd", "4i", 0, 0.5, 0.1656], ["Cu", "2g", 0, 0, 0.3382]], "relaxed_in": "r²SCAN", "starting_structure": "a calculated one from the Alexandria database"}, "values": {"plasma_frequency_eV": 3.61, "rms_fermi_velocity_1e5_m_per_s": 2.86, "resistivity_times_mean_free_path_1e-16_ohm_m2": 12.6, "lowest_plasma_frequency_eV": 3.23, "highest_plasma_frequency_eV": 3.79, "resistivity_times_mean_free_path_along_best_axis_1e-16_ohm_m2": 12.2, "resistivity_times_mean_free_path_along_worst_axis_1e-16_ohm_m2": 13.8}, "ground_state": {"method": "r²SCAN", "program": "dft", "energy_above_hull_meV_per_atom": 44, "magnetic_order": "none"}, "notes_on_the_results": {"notes": ["The plasma frequency is 3.79 eV in the ab plane and 3.23 along c, with a root mean square of 3.61. On their own k-mesh, these sums have 0.88 states per eV and atom at the Fermi level.", "The resistivity times λ is 12.2 × 10⁻¹⁶ Ω m² in the ab plane and 13.8 along c, with a harmonic mean of 12.6."]}, "run_times": {"this_property": ["r²SCAN single point with band energies (12 atoms, 256 k-points, bands at 56 k-points): 42 s on 4 vCPUs (Intel Xeon).", "r²SCAN single point with band energies, 11 runs (12 atoms, 256 k-points): from 12 s (bands at 126 k-points) to 58 s (bands at 612 k-points) on 16 vCPUs (Intel Xeon), summing to 5.5 min.", "BoltzTraP2, band interpolation and Boltzmann transport, 5 runs (12 atoms, 11 bands): from 5 s (56 irreducible k-points) to 28 s (1,836 irreducible k-points) on 4 vCPUs (Intel Xeon), summing to 54 s.", "Together these used 94 vCPU-minutes."]}}